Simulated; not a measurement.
{"formula": "GeP", "space_group": "R-3m", "property": "phonon spectrum", "method": {"name": "harmonic phonons by finite displacements in r²SCAN+rVV10", "program": "The DFT code for the forces and phonopy 4.13 for the interpolation, with our own scripts for the force constants and sums", "known_error": "In our tests on crystals that r²SCAN makes metals without moments, the entropy at 298 K was typically 2% from the measured one and at worst 13% too low (13 crystals), the highest optical frequency at Γ, without any longitudinal shift, typically 4% and at worst 14% (14), and the zone's boundary wasn't tested."}, "notes": ["The force constants are from frozen waves at 4 distinct wavevectors, on a superlattice that is at least 7 Å across. The softest waves were calculated again with more k-points.", "The electrons are smeared by 0.15 eV, which weakens any anomaly that comes from the Fermi surface.", "The sums over the modes are given whether or not the crystal survives to each temperature, and leave out anharmonicity, thermal expansion and the electrons' part.", "The k-points can move a metal's low modes far: in our tests a denser mesh raised one by half in one metal, and made a large imaginary one real in another.", "An instability that the Fermi surface causes between the calculated wavevectors could be missed, as could a weak one to a uniform strain.", "The Debye temperature is that of a Debye spectrum with the same mean frequency, and can lie far from the usual one, which rests on the sound waves.", "Wavevectors q are in the reciprocal axes of the conventional cell."], "caution": "Some of these results are doubtful; see the notes after them.", "values": {"has_imaginary_modes": false, "highest_frequency_cm-1": 397, "optical_frequencies_at_gamma_cm-1": [77, 77, 186, 356, 370, 370, 370, 370, 379], "frequencies_at_zone_boundary_cm-1": {"q = (0, 0, 3/2)": [29, 29, 43, 75, 75, 183, 358, 368, 368, 372, 372, 379], "q = (0, 1/2, 1)": [77, 95, 120, 120, 194, 233, 313, 321, 349, 357, 374, 397], "q = (1/2, 0, 1/2)": [87, 92, 114, 120, 204, 226, 315, 319, 352, 354, 380, 397]}, "dispersion_cm-1": {"(ζ, 0, 0)": {"ζ = 0": [0, 0, 0, 77, 77, 186, 356, 370, 370, 370, 370, 379], "ζ = 3/8*": [74, 84, 115, 117, 194, 212, 315, 331, 354, 357, 379, 394], "ζ = 3/4*": [49, 66, 97, 106, 162, 189, 332, 350, 359, 364, 376, 389], "ζ = 9/8*": [30, 42, 69, 83, 108, 182, 350, 366, 368, 371, 371, 380], "ζ = 3/2": [77, 95, 120, 120, 194, 233, 313, 321, 349, 357, 374, 397]}, "(ζ, ζ, 0)": {"ζ = 0": [0, 0, 0, 77, 77, 186, 356, 370, 370, 370, 370, 379], "ζ = 1/6*": [51, 86, 104, 125, 166, 191, 323, 345, 364, 364, 375, 385], "ζ = 1/4*": [70, 115, 118, 158, 187, 212, 310, 323, 361, 362, 370, 388], "ζ = 1/3*": [71, 119, 119, 188, 188, 220, 309, 309, 362, 362, 366, 386], "ζ = 1/2": [77, 95, 120, 120, 194, 233, 313, 321, 349, 357, 374, 397]}, "(0, 0, ζ)": {"ζ = 0": [0, 0, 0, 77, 77, 186, 356, 370, 370, 370, 370, 379], "ζ = 3/8*": [11, 11, 16, 77, 77, 186, 356, 369, 369, 371, 371, 379], "ζ = 3/4*": [20, 20, 30, 76, 76, 185, 357, 369, 369, 372, 372, 379], "ζ = 9/8*": [26, 26, 40, 75, 75, 183, 358, 368, 368, 372, 372, 379], "ζ = 3/2": [29, 29, 43, 75, 75, 183, 358, 368, 368, 372, 372, 379]}}, "density_of_states": {"bin_width_cm-1": 20, "percent_of_modes": [0, 2, 3, 6, 6, 12, 3, 2, 2, 8, 3, 2, 0, 0, 0, 7, 6, 10, 20, 8]}, "mean_frequency_cm-1": 241, "mean_frequency_by_element_cm-1": {"Ge": 193, "P": 290}, "debye_temperature_of_the_mean_frequency_K": 463, "widest_gap_cm-1": 75, "branch_groups": [{"branches": 6, "range_cm-1": [0, 233], "kinetic_energy_percent": {"Ge": 70, "P": 30}}, {"branches": 6, "range_cm-1": [308, 397], "kinetic_energy_percent": {"P": 70, "Ge": 30}}], "zero_point_energy_meV_per_atom": 44.9, "vibrational_free_energy_meV_per_atom": {"50 K": 44, "100 K": 41, "200 K": 27, "298 K": 3, "600 K": -111, "1000 K": -320}, "vibrational_entropy_J_per_K_mol_atoms": {"50 K": 3.1, "100 K": 8.7, "200 K": 19.3, "298 K": 27.5, "600 K": 43.7, "1000 K": 56.2}, "isochoric_heat_capacity_J_per_K_mol_atoms": {"50 K": 5.4, "100 K": 11.4, "200 K": 18.9, "298 K": 21.8, "600 K": 24.1, "1000 K": 24.6}, "isochoric_specific_heat_at_298_K_J_per_g_K": 0.421, "mean_on_site_force_constant_N_per_m": {"Ge": 217, "P": 175}, "rms_displacement_along_one_axis_at_298_K_Å": null, "rms_displacement_along_one_axis_at_0_K_Å": null, "rms_displacement_by_axis_at_298_K_Å": null}, "measured": ["Measured on GeP (C2/m): heat capacity 44.36 J/(mol K) (298.15 K, low-temperature calorimetry).", "Measured on GeP (C2/m): highest zone-centre phonon 375 cm⁻¹ (single crystal, polarised Raman).", "Measured on Ge0.5P0.5 (alloy, C2/m): standard entropy 26.42 J/(mol K), or 26.42 J/(K·mol of atoms) (298.15 K, low-temperature calorimetry).", "Measured on Ge0.5P0.5 (alloy, C2/m): standard entropy 26.42 J/(mol K) (298.15 K, low-temperature calorimetry).", "Measured on GeP (C2/m): standard entropy 15 cal/(mol K) (298.15 K)."], "structure": {"cell": {"a": 3.626, "c": 23.023}, "sites": [["Ge", "6c", 0, 0, 0.0531], ["P", "6c", 0, 0, 0.2349]], "relaxed_in": "r²SCAN+rVV10", "starting_structure": "a calculated one from the Alexandria database"}, "ground_state": {"method": "r²SCAN+rVV10", "program": "dft", "energy_above_hull_meV_per_atom": 18, "magnetic_order": "none"}, "notes_on_the_results": {"notes": ["No mode is imaginary at the wavevectors that were calculated. Between them the interpolation dips to 6i cm⁻¹ in a few modes, which is probably its own error.", "The zone's boundary is listed only where a wave doubles the cell. The softest mode there has 71% of its kinetic energy on Ge and 29% on P, and moves the atoms mostly perpendicular to c.", "The displacements are unsettled and may be far off, and the sums at 50 to 200 K are less sure than the rest, since they rest on the longest waves, which the interpolation makes too soft.", "It's calculated as a metal, without LO–TO splitting, so if the real crystal has a gap, the top of each band of modes may be too low.", "The dispersion's lines are in the reciprocal axes of the conventional cell, and run from Γ up to the wave that doubles the primitive cell. A point with * is interpolated, which is least sure for the lowest branches, and can make a real mode imaginary. On a superlattice under 10 Å across, a low mode with * can be off by half or more, as one was in our test of HfVGe. Here the interpolation may well make the lowest modes too soft.", "The remaining notes are on the crystal's structure and ground state.", "The crystal lies 18 meV per atom above another structure of this formula, a measured one (COD 1562070) in space group C2/m.", "The ground state's bands, in r²SCAN+rVV10, touch or overlap only slightly, and that functional can close a real gap."]}, "run_times": {"this_property": ["r²SCAN+rVV10 single point, 18 runs: from 7 s (4 atoms, 4,624 k-points) to 79 s (8 atoms, 972 k-points) on 16 vCPUs, summing to 9.4 min.", "phonopy, phonon spectrum and thermal properties from given force constants (4 atoms): 1 s on 4 vCPUs (Intel Xeon).", "phonopy, phonon density of states from given force constants (4 atoms): 1 s on 4 vCPUs (Intel Xeon).", "phonopy, phonon dispersion from given force constants (4 atoms): 1 s on 4 vCPUs (Intel Xeon).", "Together these used 2.5 vCPU-hours."]}}